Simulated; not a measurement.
{"formula": "Pd3Au2In8", "space_group": "Cmmm", "property": "plasma frequency and Fermi velocity", "method": {"name": "r²SCAN", "program": "The DFT code and BoltzTraP2 26.3.1", "known_error": "In our tests on 28 metals, its plasma frequencies missed the measured ones by 13% in the median and were mostly too high, most of all in the magnets Fe and FeSn, at 1.7 and 2.6 times the measured."}, "notes": ["BoltzTraP2 interpolated the bands from 336 irreducible k-points. The sums over the Fermi surface are at 300 K, without spin–orbit coupling. The plasma frequency is Drude's, unscreened. All electrons are taken to have one mean free path λ, which isn't calculated. Correlations that make electrons heavier are left out."], "structure": {"cell": {"a": 9.179, "b": 13.165, "c": 4.577}, "sites": [["Pd", "2a", 0, 0, 0], ["Pd", "4h", 0.2469, 0, 0.5], ["Au", "4i", 0, 0.2535, 0], ["In", "4j", 0, 0.1277, 0.5], ["In", "4j", 0, 0.382, 0.5], ["In", "8p", 0.246, 0.3771, 0]], "relaxed_in": "r²SCAN", "starting_structure": "a calculated one from the Alexandria database"}, "values": {"plasma_frequency_eV": 6.06, "rms_fermi_velocity_1e5_m_per_s": 9.64, "resistivity_times_mean_free_path_1e-16_ohm_m2": 13.4, "lowest_plasma_frequency_eV": 5.76, "highest_plasma_frequency_eV": 6.52, "resistivity_times_mean_free_path_along_best_axis_1e-16_ohm_m2": 11.8, "resistivity_times_mean_free_path_along_worst_axis_1e-16_ohm_m2": 14.6}, "ground_state": {"method": "r²SCAN", "program": "dft", "energy_above_hull_meV_per_atom": 38, "magnetic_order": "none"}, "notes_on_the_results": {"notes": ["The plasma frequency is 6.52 eV along c, 5.86 along b and 5.76 along a, with a root mean square of 6.06. On their own k-mesh, these sums have 0.32 states per eV and atom at the Fermi level.", "The resistivity times λ is 11.8 × 10⁻¹⁶ Ω m² along c, 14.2 along a and 14.6 along b, with a harmonic mean of 13.4."]}, "run_times": {"this_property": ["r²SCAN single point with band energies, 5 runs (13 atoms, 144 k-points): from 12 s (bands at 54 k-points) to 42 s (bands at 320 k-points) on 16 vCPUs (AMD EPYC), summing to 2.2 min.", "BoltzTraP2, band interpolation and Boltzmann transport, 3 runs (13 atoms, 7 bands): from 13 s (54 irreducible k-points) to 15 s (336 irreducible k-points) on 4 vCPUs (AMD EPYC), summing to 42 s.", "Together these used 37 vCPU-minutes."]}}